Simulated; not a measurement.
{"formula": "Bi4GeTe7", "space_group": "P-3m1", "property": "relaxed structure and ground state", "method": {"name": "PBEsol", "program": "dft", "in_general": "The crystal is relaxed with density functional theory in a plane-wave PAW code, using PBEsol, a GGA functional, with spin. DFT starts from a learned potential's guess (PET-MAD or PET-OMat) where that lies near the starting structure, and from the starting structure too where the guess goes far. A few collinear magnetic orders are tried wherever a moment survives, and the relaxation keeps the starting symmetry unless such an order lowers it. All this is at 0 K, for perfectly ordered crystals, without zero-point energy, spin–orbit coupling, a Hubbard U or long-range dispersion forces.", "caveats": ["Spin–orbit coupling, which is left out, may narrow or close this gap. In our tests on 266 insulators with bismuth, pooled over methods from PBE and r²SCAN to hybrids and G₀W₀, it took 0.45 eV off the gap in the median, and up to 1.7.", "The real crystal has Ge and Bi partly mixed. This is an ordered model of it."]}, "values": {"volume_Å3_per_atom": 32.21, "density_g_per_cm3": 7.74, "formation_energy_eV_per_atom": -0.199, "band_gap_eV": 0.34, "least_direct_gap_eV": 0.34, "magnetic_order": "none"}, "structure": {"cell": {"a": 4.341, "c": 23.679}, "sites": [["Bi", "2d", "1/3", "2/3", 0.1553], ["Bi", "2d", "1/3", "2/3", 0.4141], ["Ge", "1a", 0, 0, 0], ["Te", "1b", 0, 0, 0.5], ["Te", "2c", 0, 0, 0.2289], ["Te", "2d", "1/3", "2/3", 0.6596], ["Te", "2d", "1/3", "2/3", 0.9318]], "relaxed_in": "PBEsol", "starting_structure": "a calculated one from the Materials Project", "before_relaxation": {"space_group": "P-3m1", "cell": {"a": 4.383, "c": 24.914}, "sites": [["Bi", "2d", "1/3", "2/3", 0.1505], ["Bi", "2d", "1/3", "2/3", 0.4173], ["Ge", "1a", 0, 0, 0], ["Te", "1b", 0, 0, 0.5], ["Te", "2c", 0, 0, 0.2199], ["Te", "2d", "1/3", "2/3", 0.652], ["Te", "2d", "1/3", "2/3", 0.9335]]}}, "notes_on_the_results": {"notes": ["Relaxed Bi₄GeTe₇: space group P-3m1, 12 atoms in the primitive cell, 32.21 Å³ per atom, 7.74 g/cm³", "Neighbours: Bi1 and Bi2 have 6 Te at 3.05 to 3.25 Å [BiTe₆ octahedron, angles 84 to 93°]. Ge has 6 Te at 2.98 Å [GeTe₆ octahedron, angles 87 to 93°]. Te1 has 6 Bi at 3.23 Å. Te2 and Te3 have 3 Bi at 3.05 Å. Te4 has 3 Ge at 2.98 Å and 3 Bi at 3.25 Å.", "The strongest bonds, judged by their lengths, form layers, and the shortest contact between those is Te–Te at 3.64 Å.", "Formation energy: −0.199 eV per atom, from rhombohedral Bi (space group R-3m), Ge (space group Fd-3m) and trigonal Te (space group P3_121).", "Magnetism: no moments survive from a start with parallel spins.", "Band gap (PBEsol): 0.34 eV, direct, at A. Spin–orbit coupling, which is left out, may narrow or close this gap. In our tests on 266 insulators with bismuth, pooled over methods from PBE and r²SCAN to hybrids and G₀W₀, it took 0.45 eV off the gap in the median, and up to 1.7."]}, "run_times": {"this_calculation": ["PBEsol single point, 3 runs (12 atoms): from 6 s (36 k-points, light settings) to 9 s (27 k-points, spin-polarised) on 4 vCPUs (AMD EPYC), summing to 22 s.", "PBEsol relaxation (12 atoms, 98 k-points, 7 steps): 30 s on 4 vCPUs (AMD EPYC).", "PBEsol relaxation (12 atoms, 144 k-points, 4 steps): 14 s on 16 vCPUs (AMD EPYC).", "PBEsol single point with band energies, 3 runs (12 atoms, 98 k-points): from 8 s (bands at 7 k-points) to 20 s (bands at 39 k-points) on 4 vCPUs (AMD EPYC), summing to 36 s.", "Together these used 9.6 vCPU-minutes."]}}